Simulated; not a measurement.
{"title": "Dissociative adsorption, on bare β-Si₃N₄(0001): HfCl₄ dissociates at its bond to Cl", "sort": "dissociative adsorption", "process": "Steps of this sort occur in chemical vapour and atomic layer deposition. These molecules and this surface are one of many combinations that were calculated for comparison, and need not be a working process.", "equation": "HfCl₄ → HfCl₃* + Cl*", "notation": "A star marks what is bound to the surface.", "surface": "bare β-Si₃N₄(0001)", "molecules": ["HfCl₄, hafnium tetrachloride"], "series": [{"series": "on several surfaces: HfCl₄ dissociates at its bond to Cl", "what_changes": "the surface", "here": "bare β-Si₃N₄(0001)"}, {"series": "on bare β-Si₃N₄(0001): MCl₄ dissociates at its bond to Cl", "what_changes": "the central atom M", "here": "Hf"}, {"series": "on bare β-Si₃N₄(0001): HfL₄ dissociates at its bond to L", "what_changes": "the ligand L", "here": "Cl"}, {"series": "on bare β-Si₃N₄(0001): HfCl₄ loses one Cl after another, the first as it arrives from the gas", "what_changes": "the number of ligands already lost", "here": 0}], "method": {"slab": "The slab was cut from the bulk crystal, with five atomic planes. Its lowest layers are held at the bulk's places, and their cut bonds are capped with H. Its top was annealed with the learned potential PET-MAD-S 1.6, and r²SCAN+rVV10 then chose among several forms. The cell has r²SCAN+rVV10's own lattice constants. This is the cleaved face, whose threefold Si and twofold N atoms have states in the gap. The crystal's own narrow channels run straight through the slab, to its held back. For this record DFT relaxed all but the 60 held atoms of the slab's 123 (Si₄₅N₆₀H₁₈), in a periodic cell of 13.16 by 13.16 Å at 120° (1.50 nm²) that is 25 Å high.", "dft": "Plane-wave PAW DFT in our DFT code, with a cutoff of 510 eV (around which the plane waves fade out), the Γ point alone, Gaussian smearing of 0.01 eV and a dipole correction. Each gas is one molecule in a box, at the same cutoff. Structures were converged on r²SCAN+rVV10's own forces, to 0.03 eV/Å unless a doubt says otherwise, by our optimiser, in which a learned potential only chooses the next point. Each energy is then a single point with a search for lower electronic states, magnetic ones included. The values in HSE06-D3(BJ), rev-vdW-DF2, RPBE and ωB97M-V are such single points on r²SCAN+rVV10's structures, and not those methods' own minima or saddles. RPBE has no dispersion term, so can put a state that dispersion binds, as it does a large adsorbed molecule, far too high.", "search": "Paths were searched with the potential PET-MAD (PET-MAD-S 1.6, learned from r²SCAN without spin), with D3(BJ) added. From 12 choices of reacting atoms it relaxed 219 poses with the bonds half made, tried to climb from 34 of them to saddles, and drove the bonds from 20 other starts, and found 24 paths, repeats included. The choices were of these sorts: with the molecule's Hf brought to an N atom bonded to two Si, and its Cl to a Si atom bonded to three N, across the bond between those; with the molecule's Hf brought to an N atom bonded to two Si, and its Cl to a Si atom bonded to three N; with the molecule's Hf brought to an N atom bonded to three Si, and its Cl to a Si atom bonded to three N, across the bond between those; with the molecule's Hf brought to an N atom bonded to three Si, and its Cl to a Si atom bonded to three N. A second learned potential made 141 further searches for saddles and relaxed 200 poses of the adsorbed gas. 4 of the lowest paths were then tried in DFT. The record gives one that runs downhill from the gas if there is one, and otherwise the lowest, preferring those without side reactions. Each saddle has a negative curvature in DFT, and was followed down on both sides. A lower path, or another reaction altogether, may exist. Any barrier between the gas and the path's start wasn't searched for in DFT.", "zero_point_terms": "They are harmonic, from the vibrations of 10 atoms at and around the reacting bonds, with all the others held. Each is for r²SCAN+rVV10's own states, and needn't suit a method whose value is between others. ", "warnings": "The optimiser's points go through the program's interface for dynamics, which can warn of a trajectory's energy whenever the search jumps to an unrelated structure. A real change of electronic state at a given structure shows against its single point, and is then listed as a doubt."}, "known_errors": ["This sort of step missed our check against measurements. Against 2 measured activation energies of water's and methanol's sticking on Si(001), with zero-point terms added, r²SCAN+rVV10 was off by 0.45 eV on average (123% of their mean size), and too low in each. On the same structures the error was 0.27 eV (74%) in HSE06-D3(BJ), 0.33 eV (92%) in rev-vdW-DF2, 0.15 eV (40%) in RPBE. An apparent activation energy of sticking is only a rough measure of the saddle's energy from the gas. No precursor was checked.", "In 97 random steps of this kind, searched with one potential, a second search with twice the tries found a path more than 0.1 eV lower, or one with no barrier, in 16, where barriers averaged 0.9 eV. Three slower ones hadn't ended, and neither search can find a mechanism that wasn't among its routes.", "On our structures, mostly of non-metals, VASP's single points repeated 133 of r²SCAN+rVV10's barriers to 0.008 eV on average (1% of their mean size), and 159 reaction energies to 0.012 eV (1%). A finer k-mesh moved such values by under 0.01 eV on average (under 1%), and by 0.17 eV at most.", "Energies are electronic ones, extrapolated to no smearing, with no zero-point, thermal or entropy terms and no spin–orbit coupling. They hold for this slab and coverage, and the slab's size wasn't varied for this case."], "doubts": ["Some of these results are doubtful; see the notes after them."], "reacting_bonds": {"site_and_mechanism": "with the molecule's Hf brought to an N atom bonded to two Si, and its Cl to a Si atom bonded to three N, across the bond between those", "bonds_to_form": ["Hf124–N101", "Cl125–Si89"], "bonds_to_break": ["Hf124–Cl125"], "bonds_free_to_break_or_stay": ["N101–Si89"]}, "outcome": "One saddle was found on the path.", "values": [{"quantity": "barrier, for a later part of the step, with further reactions", "definition": "The energy of the saddle less that of the path's start. It isn't that of the equation as written, since other bonds have changed too (in the path's start, N74–Hf124, Si86–Cl127, Si88–Cl128, N98–Hf124 and N104–Hf124 formed, and Hf124–Cl127 and Hf124–Cl128 parted).", "eV": {"r²SCAN+rVV10": 1.6, "HSE06-D3(BJ)": 1.66, "rev-vdW-DF2": 1.37, "RPBE": 1.51, "ωB97M-V": 1.74}, "agreement": "The slab's 4 methods with dispersion span 0.37 eV, or 23% of r²SCAN+rVV10's value.", "zero_point_term_to_add_eV": {"r²SCAN+rVV10": -0.02}}, {"quantity": "saddle's energy from the gas, for a later part of the step", "definition": "The energy of the saddle less that of the reactants apart. It's negative where the saddle lies below the gas's level.", "eV": {"r²SCAN+rVV10": -3.64, "HSE06-D3(BJ)": -4.04, "rev-vdW-DF2": -3.39, "RPBE": -1.33, "ωB97M-V": -3.78}, "agreement": "The slab's 4 methods with dispersion agree on the sign, and span 0.65 eV, or 18% of r²SCAN+rVV10's value. RPBE, without dispersion, has the same sign as r²SCAN+rVV10.", "zero_point_term_to_add_eV": {"r²SCAN+rVV10": 0.03}}, {"quantity": "reverse barrier, for a part of the step, with further reactions", "definition": "The energy of the saddle less that of the path's end. It isn't that of the equation as written, since other bonds have changed too (in the path's end, Si65–Hf124, Si68–Hf124, N74–Hf124, Si88–Cl128, N98–Hf124 and N104–Hf124 formed, and Hf124–Cl128 parted).", "eV": {"r²SCAN+rVV10": 2.14, "HSE06-D3(BJ)": 2.21, "rev-vdW-DF2": 1.92, "RPBE": 2.14, "ωB97M-V": 2.26}, "agreement": "The slab's 4 methods with dispersion span 0.34 eV, or 16% of r²SCAN+rVV10's value.", "zero_point_term_to_add_eV": {"r²SCAN+rVV10": -0.02}}, {"quantity": "reaction energy, with further reactions", "definition": "The energy of the path's end less that of the reactants apart. It's negative where the step releases energy. The product is the minimum in which this path ends, and may not be the lowest. It isn't that of the equation as written, since other bonds have changed too (in the path's end, Si65–Hf124, Si68–Hf124, N74–Hf124, Si88–Cl128, N98–Hf124 and N104–Hf124 formed, and Hf124–Cl128 parted).", "eV": {"r²SCAN+rVV10": -5.79, "HSE06-D3(BJ)": -6.24, "rev-vdW-DF2": -5.31, "RPBE": -3.46, "ωB97M-V": -6.04}, "agreement": "The slab's 4 methods with dispersion agree on the sign, and span 0.93 eV, or 16% of r²SCAN+rVV10's value. RPBE, without dispersion, has the same sign as r²SCAN+rVV10.", "zero_point_term_to_add_eV": {"r²SCAN+rVV10": 0.05}}, {"quantity": "reaction energy to the lowest product found", "definition": "The same equation's energy, to the lowest product of a separate search over sites and conformers, which a learned potential proposed and DFT relaxed. No path to that product was calculated. This case's series take this value. Its route or site, before it relaxed: with the molecule's Hf brought to an N atom bonded to two Si, and its Cl to a Si atom bonded to three N. In it Si86 is bonded to N97, N80, N95 and Cl126; N101 is bonded to Si89, Si65 and Hf124; Cl126 is bonded to Si86.", "eV": {"r²SCAN+rVV10": -6.21, "HSE06-D3(BJ)": -6.8, "rev-vdW-DF2": -5.62, "RPBE": -3.63, "ωB97M-V": -6.46}, "agreement": "The slab's 4 methods with dispersion agree on the sign, and span 1.18 eV, or 19% of r²SCAN+rVV10's value. RPBE, without dispersion, has the same sign as r²SCAN+rVV10."}], "notes": ["No rate is given, since the barrier or the vibrations that were calculated don't support one."], "states": {"about": "All of these are r²SCAN+rVV10's, unless a key names another method. An atom's number is its place in the cell, and a bonded neighbour is any atom within about 1.3 times the sum of the covalent radii, which at a saddle can be a mere contact. Energies count from the surface before the step, with any arriving gas far away. An imaginary wavenumber is from DFT's curvature along a direction that the optimiser's model gave, so its size is a lower limit. A slab's gap and edges are those of the whole thin slab at its k-points, surface states and underside included, so they aren't the material's own. Where a molecule has no bound empty level, its LUMO is a state of its box. The dipole is the whole cell's, and is positive where its positive end is on top.", "in_order": [{"state": "the surface before the step", "is": "a minimum", "lengths_Å": {"N101–Si89": 1.6}, "bonded_neighbours_Å": {"Si89": "N101 1.60, N83 1.70, N95 1.74", "N101": "Si89 1.60, Si65 1.68"}, "bader_charges_e": {"Si89": 3.04, "N101": -2.25}, "gap_eV": {"r²SCAN+rVV10": 2.91, "HSE06-D3(BJ)": 3.8}, "band_edges_from_the_vacuum_eV": {"r²SCAN+rVV10": {"highest_filled": -6.19, "lowest_empty": -3.28}, "HSE06-D3(BJ)": {"highest_filled": -6.75, "lowest_empty": -2.95}}, "dipole_e_Å": -1.13}, {"state": "the arriving gas", "is": "a molecule of HfCl₄", "lengths_Å": {"Hf124–Cl125": 2.3}, "bonded_neighbours_Å": {"Hf124": "Cl128 2.30, Cl125 2.30, Cl127 2.30, Cl126 2.30", "Cl125": "Hf124 2.30"}, "bader_charges_e": {"Hf124": 2.39, "Cl125": -0.6}, "homo_lumo_gap_eV": {"r²SCAN+rVV10": 5.88, "HSE06-D3(BJ)": 6.82}}, {"state": "the path's start", "is": "a minimum", "energy_eV": -5.25, "lengths_Å": {"Hf124–N101": 2.39, "Cl125–Si89": 4.15, "Hf124–Cl125": 2.79, "N101–Si89": 1.66}, "bonded_neighbours_Å": {"Si89": "N101 1.66, N95 1.69, N83 1.70", "N101": "Si89 1.66, Si65 1.72, Hf124 2.39", "Hf124": "N74 2.36, N101 2.39, N104 2.39, N98 2.39, Cl126 2.37, Cl127 2.78, Cl125 2.79, Cl128 2.79", "Cl125": "Si93 2.12, Hf124 2.79"}, "bader_charges_e": {"Si89": 3.04, "N101": -2.22, "Hf124": 2.56, "Cl125": -0.76, "sum over the atoms from the gas": -0.31}, "gap_eV": {"r²SCAN+rVV10": 1.91, "HSE06-D3(BJ)": 2.84}, "dipole_e_Å": -1.3, "other_bonds_since_the_reactants": "N74–Hf124, Si86–Cl127, Si88–Cl128, Si93–Cl125, N98–Hf124 and N104–Hf124 formed, and Hf124–Cl127 and Hf124–Cl128 parted"}, {"state": "the saddle", "is": "a saddle", "energy_eV": -3.64, "lengths_Å": {"Hf124–N101": 2.18, "Cl125–Si89": 2.64, "Hf124–Cl125": 4.04, "N101–Si89": 1.69}, "angles_deg": {"Cl125–Hf124–N101": 40, "Si89–N101–Hf124": 153, "Hf124–Cl125–Si89": 65, "N101–Si89–Cl125": 76}, "imaginary_wavenumber_per_cm": 181, "bonded_neighbours_Å": {"Si89": "N101 1.69, N83 1.74, N95 1.74, Cl125 2.64", "N101": "Si89 1.69, Si65 1.70, Hf124 2.18", "Hf124": "N101 2.18, N104 2.27, N74 2.30, N98 2.37, Cl126 2.34, Cl127 2.69, Cl128 2.76, Si68 2.88", "Cl125": "Si93 2.48, Si89 2.64"}, "bader_charges_e": {"Si89": 2.96, "N101": -2.2, "Hf124": 2.52, "Cl125": -0.64, "sum over the atoms from the gas": -0.25}, "gap_eV": {"r²SCAN+rVV10": 1.86, "HSE06-D3(BJ)": 2.69}, "dipole_e_Å": -1.31, "other_bonds_since_the_reactants": "N74–Hf124, Si86–Cl127, Si88–Cl128, Si93–Cl125, N98–Hf124 and N104–Hf124 formed"}, {"state": "the path's end", "is": "a minimum", "energy_eV": -5.79, "lengths_Å": {"Hf124–N101": 2.18, "Cl125–Si89": 2.02, "Hf124–Cl125": 4.59, "N101–Si89": 1.74}, "bonded_neighbours_Å": {"Si89": "N101 1.74, N95 1.77, N83 1.78, Cl125 2.02", "N101": "Si65 1.69, Si89 1.74, Hf124 2.18", "Hf124": "N101 2.18, N74 2.26, N104 2.34, N98 2.51, Cl126 2.35, Cl127 2.59, Cl128 2.85, Si65 2.88, Si68 2.90", "Cl125": "Si89 2.02"}, "bader_charges_e": {"Si89": 3.15, "N101": -2.19, "Hf124": 2.51, "Cl125": -0.78, "sum over the atoms from the gas": -0.38}, "gap_eV": {"r²SCAN+rVV10": 2.15, "HSE06-D3(BJ)": 3.04}, "dipole_e_Å": -1.34, "other_bonds_since_the_reactants": "N74–Hf124, Si86–Cl127, Si88–Cl128, N98–Hf124 and N104–Hf124 formed, and Hf124–Cl128 parted"}]}, "structures": {"about": "Positions in Å of the reacting groups and the atoms that hold them, with the vacuum along +z. The slab is periodic in its plane, so two bonded atoms may be printed a cell apart. The minima and saddles are r²SCAN+rVV10's.", "the path's start": "Si65 5.13 9.20 11.53; Si68 2.63 7.44 11.53; N74 4.39 7.60 11.63; N83 4.39 12.32 11.60; Si86 1.29 9.79 13.02; Si88 4.04 3.82 13.02; Si89 3.78 11.28 12.80; Si93 7.83 9.18 13.02; N95 2.14 11.36 13.22; N98 6.24 6.44 13.01; N101 4.46 9.78 13.01; N104 2.46 6.57 13.01; Hf124 4.38 7.60 13.98; Cl125 6.65 9.01 14.77; Cl126 4.39 7.60 16.35; Cl127 2.03 8.85 14.77; Cl128 4.48 4.93 14.77", "the saddle": "Si65 5.07 9.12 11.48; Si68 2.59 7.41 11.48; N74 4.36 7.52 11.53; N83 4.50 12.26 11.65; Si86 1.40 9.80 13.02; Si88 4.04 3.83 13.04; Si89 4.04 11.21 12.97; Si93 7.79 9.35 12.96; N95 2.32 11.33 13.25; N98 6.19 6.47 12.98; N101 4.35 9.55 12.95; N104 2.42 6.55 12.96; Hf124 4.26 7.56 13.82; Cl125 6.37 10.98 14.19; Cl126 5.36 8.03 15.84; Cl127 2.08 8.78 14.83; Cl128 4.42 4.98 14.81", "the path's end": "Si65 5.11 9.21 11.52; Si68 2.62 7.43 11.49; N74 4.39 7.59 11.60; N83 4.45 12.29 11.66; Si86 1.36 9.82 12.99; Si88 4.05 3.87 13.05; Si89 3.97 11.38 13.12; Si93 7.95 9.13 12.81; N95 2.21 11.33 13.17; N98 6.26 6.48 12.98; N101 4.52 9.73 13.02; N104 2.42 6.60 12.98; Hf124 4.27 7.73 13.85; Cl125 4.62 12.19 14.85; Cl126 5.59 8.17 15.74; Cl127 2.15 8.85 14.83; Cl128 4.46 5.04 14.80"}, "notes_on_the_results": {"doubts": ["At the path's start Hf124–Cl125 parted already. No saddle was located for that, and one may lie higher.", "By the path's start, N74–Hf124, Si86–Cl127, Si88–Cl128, N98–Hf124 and N104–Hf124 formed, and Hf124–Cl127 and Hf124–Cl128 parted too. The equation doesn't show that, and the energies include it.", "By the path's end, Si65–Hf124 and Si68–Hf124 formed too. The equation doesn't show that, and the energies include it."]}, "run_times": ["search for the step's paths with the learned potential PET-MAD and D3(BJ) (128 atoms): 5,226 s on 16 vCPUs (Intel Xeon).", "first guesses at the step's saddles with the learned potential PET-MAD and D3(BJ) (128 atoms): 611 s on 16 vCPUs (AMD EPYC).", "searches for saddles and their ends with a learned potential, and not DFT, 3 runs (128 atoms): 13 to 208 s each on one shared H100.", "turning groups about their bonds, with no energies: 3 s on 4 vCPUs (AMD EPYC).", "relaxations with a learned potential, and not DFT, 2 runs (128 atoms): 30 to 31 s each on one shared H100.", "checks of the proposed structures with the learned potential PET-MAD and D3(BJ), 2 runs (128 atoms): 17 to 979 s each on 8 vCPUs (AMD EPYC).", "r²SCAN+rVV10 relaxation in our DFT code, with the learned potential PET-MAD choosing the steps, 6 runs (123 to 128 atoms): 44 to 87 s each on 16 vCPUs (AMD EPYC, Intel Xeon).", "r²SCAN+rVV10 single point in our DFT code, with a search for lower electronic states, 9 runs (123 to 128 atoms): 75 to 144 s each on 16 vCPUs (AMD EPYC).", "r²SCAN+rVV10 relaxation of a molecule in our DFT code, with the learned potential PET-MAD choosing the steps (5 atoms): 16 s on 8 vCPUs (AMD EPYC).", "r²SCAN+rVV10 single point of a molecule in our DFT code, with a search for lower electronic states (5 atoms): 28 s on 8 vCPUs (AMD EPYC).", "r²SCAN+rVV10 search for saddles and their ends in our DFT code, with the learned potential PET-MAD choosing the steps (128 atoms): 776 s on 16 vCPUs (AMD EPYC).", "search for the lowest product with the learned potential PET-MAD and D3(BJ) (128 atoms): 624 s on 16 vCPUs (AMD EPYC).", "rev-vdW-DF2 single point in our DFT code, with a search for lower electronic states, 2 runs (123 to 128 atoms): 47 to 54 s each on 16 vCPUs (AMD EPYC).", "RPBE single point in our DFT code, with a search for lower electronic states, 2 runs (123 to 128 atoms): 25 to 33 s each on 16 vCPUs (AMD EPYC).", "HSE06-D3(BJ) single point in our DFT code, with a search for lower electronic states, 2 runs (123 to 128 atoms): 16 to 18 s each on one H200.", "ωB97M-V single point in our DFT code, with a search for lower electronic states, 2 runs (123 to 128 atoms): 24 to 28 s each on one H200.", "rev-vdW-DF2 single point of a molecule in our DFT code, with a search for lower electronic states (5 atoms): 20 s on 8 vCPUs (AMD EPYC).", "RPBE single point of a molecule in our DFT code, with a search for lower electronic states (5 atoms): 10 s on 8 vCPUs (AMD EPYC).", "HSE06-D3(BJ) single point of a molecule in our DFT code, with a search for lower electronic states (5 atoms): 24 s on 8 vCPUs (AMD EPYC).", "ωB97M-V single point of a molecule in our DFT code, with a search for lower electronic states (5 atoms): 48 s on 8 vCPUs (AMD EPYC).", "rev-vdW-DF2 single points on 3 structures in our DFT code, with a search for lower electronic states (128 atoms): 130 s on 16 vCPUs (AMD EPYC).", "RPBE single points on 3 structures in our DFT code, with a search for lower electronic states (128 atoms): 108 s on 16 vCPUs (Intel Xeon).", "HSE06-D3(BJ) single points on 3 structures in our DFT code, with a search for lower electronic states (128 atoms): 48 s on one H200.", "ωB97M-V single points on 3 structures in our DFT code, with a search for lower electronic states (128 atoms): 105 s on one H200.", "r²SCAN+rVV10 force constants by finite differences in our DFT code, 4 runs (123 to 128 atoms): 245 to 573 s each on 16 vCPUs (AMD EPYC).", "r²SCAN+rVV10 force constants by finite differences in our DFT code (5 atoms): 83 s on 8 vCPUs (AMD EPYC)."]}